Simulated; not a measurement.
{"formula": "CaMgIn", "space_group": "I4/mmm", "property": "electric field gradients and quadrupole couplings", "method": {"name": "r²SCAN", "program": "dft", "known_error": "In our tests on 74 crystals, 83 quadrupole couplings of various elements lay typically 10% from the measured ones, and within 25% four times in five, though small ones can be far off."}, "notes": ["The gradients are for atoms at rest. Vzz is the tensor's principal value of largest size. A coupling is the size of eQVzz/h, for the isotope's tabulated quadrupole moment Q (Stone, IAEA, INDC(NDS)-0833, 2021).", "Spin–orbit coupling is left out, which can move the gradients at and beside In. In our tests it moved some heavy elements' by next to nothing, and Bi's in Bi₂Se₃ by over half."], "caution": "Some of these results are doubtful; see the notes after them.", "structure": {"cell": {"a": 4.613, "c": 15.954}, "sites": [["Ca", "4e", 0, 0, 0.1698], ["Mg", "4c", 0, 0.5, 0], ["In", "4e", 0, 0, 0.3802]], "relaxed_in": "r²SCAN", "starting_structure": "a calculated one, made by putting other elements into a structure from the Materials Project or the Crystallography Open Database and relaxing it with the learned potential PET-OMat"}, "values": {"sites": {"Ca": {"Vzz_1e21_V_per_m2": -0.24, "asymmetry": 0.0, "isotope": "43Ca", "quadrupole_coupling_size_MHz": 0.238, "highest_NQR_line_MHz": 0.051}, "Mg": {"Vzz_1e21_V_per_m2": 0.89, "asymmetry": 0.47, "isotope": "25Mg", "quadrupole_coupling_size_MHz": 4.3, "highest_NQR_line_MHz": 1.24}, "In": {"Vzz_1e21_V_per_m2": 5.86, "asymmetry": 0.0, "Vzz_axis": "along c", "isotope": "115In", "quadrupole_coupling_size_MHz": 109, "highest_NQR_line_MHz": 18.2}}}, "ground_state": {"method": "r²SCAN", "program": "dft", "energy_above_hull_meV_per_atom": 51, "magnetic_order": "none"}, "notes_on_the_results": {"notes": ["By Löwdin's projections, In's p orbital along the axis of Vzz holds 0.97 electrons, and the two across it 1.07 each on average. These counts move charge from anions to cations, so they compare only between sites with like neighbours, and to about 0.03 electron. In our tests an imbalance of under 0.2 electron followed the gradient poorly.", "At Ca and Mg, a coarser mesh of k-points may change the gradient by up to a quarter, or by 0.04 × 10²¹ V/m² where it is small.", "The remaining notes are on the crystal's structure and ground state.", "The crystal lies 51 meV per atom above another structure of this formula, one from OQMD in space group P-62m."]}, "run_times": {"this_property": ["r²SCAN single point with electric field gradients (6 atoms, 2,352 k-points): 12 s on 16 vCPUs (Intel Xeon).", "r²SCAN single point with electric field gradients (6 atoms, 1,125 k-points): 26 s on 4 vCPUs (Intel Xeon).", "r²SCAN single point (6 atoms, 512 k-points): 23 s on 4 vCPUs (Intel Xeon).", "Together these used 6.5 vCPU-minutes."]}}